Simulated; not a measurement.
{"formula": "Na3MoCl6", "space_group": "P-31c", "property": "band gap and magnetic moments under pressure", "method": {"name": "r²SCAN+U+rVV10 (U = 2.7 eV on Mo), from cells of slightly less and more volume with the shape and atoms relaxed, at 0 K", "program": "dft", "known_error": "In our tests of r²SCAN on nine mostly stiff crystals without moments, the gap's dE/d ln V was on average 1.0 eV from the measured one and its dE/dP 7 meV per GPa, though a soft crystal's error per GPa can be many times that, and those tests say nothing of a magnet's slopes."}, "notes": ["The remaining notes are on the crystal's structure and ground state.", "r²SCAN+U+rVV10 can choose the wrong magnetic order, or give one to a crystal that really has none."], "caution": "Some of these results are doubtful; see the notes after them.", "structure": {"cell": {"a": 6.79, "c": 12.215}, "sites": [["Na", "2a", 0, 0, 0.25], ["Na", "4f", "1/3", "2/3", 0.5377], ["Mo", "2c", "1/3", "2/3", 0.25], ["Cl", "12i", 0.0464, 0.3658, 0.1298]], "relaxed_in": "r²SCAN+U+rVV10 (U = 2.7 eV on Mo)", "starting_structure": "a measured one from the Crystallography Open Database"}, "values": {"gap_slope_with_pressure_meV_per_GPa": 4.2, "gap_slope_with_log_volume_eV": -0.1, "least_direct_gap_slope_with_log_volume_eV": -0.15, "log_moment_slope_with_log_volume": 0.03, "hydrostatic_bulk_modulus_GPa": 23.7}, "ground_state": {"method": "r²SCAN+U+rVV10", "program": "dft", "energy_above_hull_meV_per_atom": 0, "band_gap_eV": 3.89, "magnetic_order": "ferromagnetic", "kind_of_order_is_decided_in_this_method": false}, "notes_on_the_results": {"notes": ["With 2% less and more volume (steps of 0.02 in ln V), and the shape and atoms relaxed, in the same magnetic order, the pressure changes by +0.50 and −0.45 GPa, which is a bulk modulus of 23.7 GPa. Each 1% of volume changes a by 0.34% and c by 0.33%.", "The r²SCAN+U+rVV10 gap changes by +2 meV when squeezed and by −2 meV when stretched, so dE/d ln V is −0.10 eV and dE/dP is 4.2 meV per GPa.", "The least direct gap changes by +3 meV when squeezed and by −3 meV when stretched, so its dE/d ln V is −0.15 eV and its dE/dP is 6.2 meV per GPa.", "The integral of the spin density's size, which is 0.33 μB per atom, changes by −0.06% when squeezed and by +0.06% when stretched, so d ln m/d ln V is 0.03. The net moment doesn't change.", "A slope of under 1 eV in the volume is within the method's error, so even its sign is unsure.", "The remaining notes are on the crystal's structure and ground state.", "The magnetic order is undecided, since the lowest states are too close to rank with confidence.", "The gap depends on the order: in r²SCAN+U+rVV10 and on the same k-points, another state, with opposed spins and no net moment, has a gap that is 0.19 eV wider.", "The gap in r²SCAN+U+rVV10 may be too narrow, but a U on Mo or W can also open a gap in a crystal that is really a metal."]}, "run_times": {"this_property": ["r²SCAN+U+rVV10 relaxation in a fixed cell, 5 runs (20 atoms, 75 k-points, spin-polarised): from 12 s (1 step) to 28 s (4 steps) on 16 vCPUs (AMD EPYC), summing to 98 s.", "r²SCAN+U+rVV10 single point with band energies, 3 runs (20 atoms, 75 k-points, bands at 23 k-points, spin-polarised): 14 to 18 s each on 16 vCPUs (AMD EPYC), summing to 49 s.", "Together these used 39 vCPU-minutes."]}}